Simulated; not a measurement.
{"formula": "La3CO2", "space_group": "Fddd", "property": "optical response and colour of a metal", "method": {"name": "r²SCAN", "program": "dft", "known_error": "In our tests on 21 metals, its reflectance near 633 nm missed the measured one by 4 percentage points in the median, but by 19 to 28 in copper, TiN and AuAl₂, and in an earlier test by 38 in VN."}, "notes": ["The spectrum is that of independent particles, without local fields or spin–orbit coupling. The free electrons' damping isn't calculated, but taken as 0.1 eV. The transitions between bands are smeared by 0.1 eV, and their lifetimes, which would smooth peaks and dips, are left out.", "A reflectance is a flat surface's at normal incidence, and the colour is that of its mirror reflection in daylight. They and ε are means over polarisations. The film is free-standing and has that mean ε, and the sunlight is AM1.5G. The sphere is far smaller than the wavelength, and a value for a range is a mean over photon energy. The dip is the lowest clear local minimum from 390 to 750 nm, and its place is only rough.", "r²SCAN misplaces the f levels of La, so the transitions from or to them are unreliable.", "The lowest plasmon is taken as the first energy at which ε₁ rises through zero with an ε₂ under 2, or under 5 if that zero is sharp. The strongest peak of energy loss can lie far higher. Over 8 eV ε₁ often grazes zero, so the plasmon can be many eV wide, and another zero could have counted. Its energy hasn't been tested against measurement."], "values": {"unscreened_plasma_energy_of_free_electrons_eV": 3.94, "least_unscreened_plasma_energy_over_polarisations_eV": 3.7, "polarisation_of_plasmon_and_onset": "along a", "lowest_plasmon_eV": 11.84, "interband_onset_eV": null, "reflectance_percent": {"450 nm": 16, "550 nm": 21, "633 nm": 23, "650 nm": 23}, "permittivity_at_633_nm": {"ε1": 1.9, "ε2": 4.4}, "dip_in_reflectance": {"wavelength_nm": 420, "reflectance_percent": 14}, "interband_ε2": {"0.5 eV": 8.3, "0.75 eV": 2.0, "1 eV": 1.0, "1.25 eV": 1.9, "1.5 eV": 3.6, "2 eV": 4.1, "3 eV": 2.2, "5 eV": 3.3}, "colour_CIELAB": {"L*": 52, "a*": -1, "b*": 10, "C*": 10}, "sunlight_absorbed_by_an_opaque_piece_percent": 61, "daylight_through_a_10_nm_film_percent": 66, "width_of_hyperbolic_range_eV": 0.0, "absorption_of_a_small_sphere_in_water_um2_per_um3": {"400 to 700 nm": 18, "700 to 1350 nm": 22}, "mean_interband_ε2_from_800_to_2500_nm": 2.5}, "structure": {"origin_choice": 2, "cell": {"a": 7.443, "b": 10.568, "c": 22.495}, "sites": [["La", "16e", 0.3722, 0.125, 0.125], ["La", "32h", 0.1239, 0.3745, 0.2087], ["C", "16g", 0.125, 0.125, 0.0424], ["O", "16g", 0.125, 0.125, 0.3722], ["O", "16g", 0.125, 0.125, 0.5376]], "relaxed_in": "r²SCAN", "starting_structure": "a guess, made by putting other elements into another crystal's structure, and relaxing or resizing it with learned potentials"}, "ground_state": {"method": "r²SCAN", "program": "dft", "energy_above_hull_meV_per_atom": 0, "magnetic_order": "none"}, "notes_on_the_results": {"notes": ["The free electrons' plasma energy is 3.94 eV (4.2 along a, 3.9 along b and 3.7 along c). The plasmon is given for light polarised along a, where the crystal conducts best. That polarisation's ε₁ first rises through zero at 1.38 eV, but with an ε₂ of 3.3 that is too damped to count as a plasmon. With such a loss a zero counts only if its width is under a fifth of its energy, and this one's width is 0.56 eV. The lowest zero that is sharp, or has little loss, is the plasmon at 11.84 eV.", "Up to 8 eV, the mean ε₂ of the transitions between bands has local peaks of 4.3 at 1.8 eV and 5.2 at 4.2 eV. For light polarised along a, the ε₂ of the transitions between bands is already over 1 at 0.3 eV, the lowest energy that is looked at, so no onset is given. But it falls under 1 higher up. Counting only energies below 5 eV, it stays there longest from 0.51 eV, and that stretch ends at 1.19 eV. A clear window, in which it stays under 1 just above the plasmon, is looked for only where the plasmon lies under 5 eV.", "Between 0.5 and 5 eV, a small sphere of it in water absorbs with its most prominent peak at 1.20 eV, where its cross-section for each volume is 54 μm² per μm³ and ε is −3.3 + 2.1i for the polarisation that absorbs most. The sphere's plasmon needs ε₁ near −3.5 and a small ε₂.", "From 1.38 eV to 1.47 eV, ε₁ is negative for one polarisation and positive for another. But to count as hyperbolic it has to be larger in size than ε₂ in both, and no such range is 0.05 eV wide. Within that stretch it comes nearest at 1.42 eV, where ε is 0.45 + 3.6i along a, −0.03 + 3.8i along b and −0.47 + 3.7i along c."]}, "run_times": {"this_property": ["r²SCAN single point with independent-particle optics (24 atoms, 135 k-points, 374 bands, k·p interpolation between the k-points): 2.5 min on 16 vCPUs (AMD EPYC)."]}}